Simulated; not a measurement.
{"material": "amorphous Si₀.₉Hf₀.₁O₂ on GaP", "family": "amorphous insulators on silicon, germanium and other cubic channels", "design": {"channel": "GaP", "host": "Si", "guest": "Hf", "share": 0.1, "nitrogen": 0}, "what": "one cell of amorphous Si₀.₉Hf₀.₁O₂", "formula": "Hf4O76Si34", "method": "Quenched from the melt with the learned potential PET-MAD, which also gave the vibrations, and relaxed with its cell in r²SCAN (our DFT code). The gap with vibrations is from one snapshot, so its difference from the gap at rest is noisy. A gap is at Γ. It passes over one filled level for every 20 anions, and up to as many empty ones that are spread over fewer than ten atoms. The optical permittivity is from r²SCAN in VASP.", "check_against_measurements": {"summary": "This method failed its check, against internal photoemission from one group on 12 channels and photoemission from seven groups on silicon. Between channels, a change in the insulator's conduction edge over the channel's valence edge was 0.68 eV off (root mean square), where 0.5 was allowed and predicting no change gives 0.70. A change of insulator was 0.69 eV off for electrons, against 0.64, and 0.87 for holes, against 0.92. Without silica, both were about twice as far off as predicting no change. Against internal photoemission, the conduction edges of insulators other than silica lay 0.5 eV too low on silicon, on average, and 0.5 eV too high on germanium. Barriers for holes were 0.7 eV too high on average, and Al₂O₃'s and HfO₂'s on silicon 0.9 to 2.3 eV too high. Nine of the alloy channels weren't compared, SiGe among them. The channel's gap, which the barrier for electrons subtracts, is unchecked, as are the density, the permittivity and the bonds.", "properties": {}}, "caveats": ["By our own rule, a cell is partly crystallised if its cations' strongest Bragg peak is over half a perfect crystal's. Glassy ones have 0.15 to 0.4 of it, and some lie between.", "The hybrid's gaps of these glasses can miss those of real films by about 2 eV either way. Silica's is 9.9 eV against a measured 8.9 (Afanas'ev and Stesmans, 2000)."], "quench_ps": 13.8, "partly_crystallised": false, "density_g_cm3": 2.73, "optical_permittivity_zz": 2.255, "gap_ev": {"r2scan": 5.894, "hse06": 7.043, "dielectric_dependent_pbe0": 9.823, "dielectric_dependent_pbe0_with_vibrations": 8.856}, "cations": {"Hf": {"anions_around": 5.0, "median_bond_angstrom": 1.981}, "Si": {"anions_around": 3.971, "median_bond_angstrom": 1.62}}, "largest_force_left_ev_angstrom": 0.055, "structure_from_learned_potential": {"lattice_angstrom": [[12.041, 0.0, 0.0], [0.0, 12.041, 0.0], [0.0, 0.0, 12.041]], "sites_fractional": [["Si", 0.9343, 0.3555, 0.5083], ["O", 0.4806, 0.4399, 0.0685], ["O", 0.2533, 0.2541, 0.1491], ["O", 0.2921, 0.3488, 0.3535], ["O", 0.3474, 0.2487, 0.5407], ["O", 0.9184, 0.8636, 0.4956], ["Si", 0.9285, 0.3766, 0.262], ["Hf", 0.3519, 0.5157, 0.9836], ["O", 0.4258, 0.4417, 0.4983], ["Si", 0.6851, 0.0301, 0.4302], ["O", 0.15, 0.5704, 0.695], ["O", 0.9747, 0.1553, 0.8943], ["Si", 0.1016, 0.1094, 0.9108], ["O", 0.3412, 0.845, 0.0969], ["O", 0.1371, 0.0959, 0.0382], ["O", 0.71, 0.4991, 0.788], ["O", 0.5381, 0.5252, 0.6613], ["Si", 0.3652, 0.8067, 0.9725], ["O", 0.8142, 0.3097, 0.5451], ["O", 0.2856, 0.7251, 0.4318], ["Si", 0.5342, 0.4284, 0.5712], ["Si", 0.8568, 0.2014, 0.849], ["O", 0.5016, 0.8982, 0.7465], ["O", 0.826, 0.7077, 0.7758], ["Si", 0.5855, 0.5508, 0.7837], ["Si", 0.0935, 0.688, 0.7259], ["O", 0.0498, 0.3925, 0.2156], ["O", 0.97, 0.077, 0.3843], ["O", 0.1759, 0.79, 0.75], ["O", 0.2617, 0.5084, 0.1085], ["O", 0.3366, 0.9348, 0.5037], ["O", 0.621, 0.1384, 0.4701], ["O", 0.2638, 0.4092, 0.8986], ["O", 0.9961, 0.4432, 0.5914], ["Si", 0.2207, 0.9746, 0.557], ["Si", 0.4186, 0.2311, 0.6515], ["O", 0.6384, 0.457, 0.485], ["O", 0.9133, 0.421, 0.39], ["O", 0.5625, 0.2663, 0.9498], ["Si", 0.1856, 0.6946, 0.3411], ["Si", 0.2372, 0.3123, 0.8123], ["O", 0.5152, 0.4756, 0.8724], ["Si", 0.2931, 0.8881, 0.2137], ["O", 0.7547, 0.151, 0.9242], ["O", 0.5452, 0.0677, 0.8784], ["O", 0.6689, 0.682, 0.4505], ["Si", 0.6223, 0.1452, 0.9566], ["Hf", 0.2106, 0.4103, 0.2248], ["O", 0.1725, 0.0874, 0.4982], ["O", 0.0934, 0.1537, 0.2395], ["Hf", 0.7506, 0.0118, 0.1501], ["Si", 0.8012, 0.736, 0.0964], ["Si", 0.0334, 0.7912, 0.5093], ["Si", 0.666, 0.5596, 0.4103], ["O", 0.1928, 0.5687, 0.3045], ["Si", 0.7807, 0.5637, 0.1866], ["O", 0.6888, 0.8561, 0.8388], ["O", 0.3583, 0.2956, 0.7506], ["Si", 0.0421, 0.1209, 0.4905], ["Si", 0.6142, 0.7931, 0.5141], ["Si", 0.2063, 0.9129, 0.7967], ["O", 0.5459, 0.3007, 0.6252], ["Si", 0.374, 0.8259, 0.4342], ["O", 0.906, 0.0548, 0.1667], ["O", 0.7909, 0.0434, 0.521], ["O", 0.893, 0.2465, 0.2608], ["O", 0.2409, 0.9864, 0.6891], ["O", 0.6973, 0.4254, 0.9898], ["O", 0.6284, 0.0925, 0.0786], ["O", 0.4993, 0.8242, 0.9535], ["O", 0.6407, 0.9052, 0.4498], ["O", 0.8802, 0.7476, 0.9883], ["O", 0.716, 0.6265, 0.0838], ["O", 0.8523, 0.337, 0.8627], ["O", 0.859, 0.6742, 0.2068], ["O", 0.8737, 0.5434, 0.9199], ["Si", 0.7638, 0.8183, 0.7332], ["O", 0.2593, 0.0192, 0.2006], ["O", 0.5651, 0.6812, 0.8036], ["Si", 0.1235, 0.451, 0.6377], ["O", 0.3411, 0.6771, 0.948], ["O", 0.7186, 0.0333, 0.3032], ["O", 0.0142, 0.719, 0.6216], ["O", 0.8485, 0.9142, 0.6952], ["O", 0.0245, 0.254, 0.4956], ["O", 0.1085, 0.9859, 0.8544], ["O", 0.8309, 0.1763, 0.7222], ["O", 0.1307, 0.8793, 0.5319], ["O", 0.6452, 0.0631, 0.6892], ["O", 0.6876, 0.5382, 0.2854], ["O", 0.6792, 0.7878, 0.6307], ["O", 0.1415, 0.3535, 0.7273], ["Si", 0.901, 0.6687, 0.8811], ["Si", 0.5602, 0.8137, 0.8366], ["O", 0.0652, 0.716, 0.4048], ["O", 0.303, 0.8913, 0.8872], ["O", 0.4397, 0.1049, 0.6841], ["O", 0.4834, 0.7745, 0.4997], ["Si", 0.9653, 0.1312, 0.2594], ["O", 0.7447, 0.8522, 0.1216], ["Si", 0.196, 0.1341, 0.1544], ["Si", 0.5326, 0.031, 0.7495], ["Si", 0.7857, 0.4481, 0.89], ["Hf", 0.7149, 0.1883, 0.6041], ["O", 0.1918, 0.1944, 0.8565], ["O", 0.3924, 0.8709, 0.3076], ["O", 0.8443, 0.4482, 0.1818], ["O", 0.9879, 0.0539, 0.596], ["Si", 0.8891, 0.9663, 0.5782], ["O", 0.213, 0.431, 0.5404], ["O", 0.1959, 0.7998, 0.2512], ["Si", 0.566, 0.3968, 0.9783], ["Si", 0.3129, 0.366, 0.4801], ["O", 0.0269, 0.6736, 0.8416]]}, "structure_after_r2scan": {"lattice_angstrom": [[12.249, 0.227, -0.368], [0.227, 11.649, 0.19], [-0.368, 0.19, 12.317]], "sites_fractional": [["Si", 0.9189, 0.3649, 0.5123], ["O", 0.4942, 0.4078, 0.0501], ["O", 0.2365, 0.2583, 0.1535], ["O", 0.2826, 0.3562, 0.3589], ["O", 0.3336, 0.2591, 0.5486], ["O", 0.9166, 0.8653, 0.4967], ["Si", 0.9288, 0.3772, 0.2684], ["Hf", 0.3578, 0.498, 0.9913], ["O", 0.3908, 0.466, 0.5143], ["Si", 0.6755, 0.036, 0.4293], ["O", 0.1498, 0.5608, 0.6994], ["O", 0.987, 0.1545, 0.8703], ["Si", 0.1107, 0.1077, 0.9051], ["O", 0.3603, 0.8317, 0.1064], ["O", 0.1294, 0.1009, 0.035], ["O", 0.7095, 0.5032, 0.786], ["O", 0.5421, 0.5404, 0.651], ["Si", 0.3855, 0.7982, 0.9839], ["O", 0.7955, 0.3343, 0.5387], ["O", 0.2825, 0.7251, 0.4322], ["Si", 0.5122, 0.4468, 0.5641], ["Si", 0.863, 0.1944, 0.8325], ["O", 0.5033, 0.9024, 0.746], ["O", 0.8314, 0.7027, 0.7778], ["Si", 0.5843, 0.5539, 0.7765], ["Si", 0.0949, 0.6819, 0.7317], ["O", 0.0434, 0.4007, 0.2216], ["O", 0.9854, 0.0703, 0.3968], ["O", 0.1807, 0.7778, 0.7632], ["O", 0.2825, 0.5014, 0.118], ["O", 0.3296, 0.9367, 0.5035], ["O", 0.6179, 0.155, 0.4579], ["O", 0.2569, 0.4088, 0.9001], ["O", 0.9814, 0.4505, 0.5969], ["Si", 0.2233, 0.972, 0.568], ["Si", 0.4125, 0.2455, 0.6563], ["O", 0.5939, 0.469, 0.4625], ["O", 0.9126, 0.4255, 0.3902], ["O", 0.5902, 0.2633, 0.9084], ["Si", 0.1819, 0.7037, 0.3397], ["Si", 0.2389, 0.3118, 0.8124], ["O", 0.5177, 0.4745, 0.859], ["Si", 0.3023, 0.8836, 0.2107], ["O", 0.7748, 0.1278, 0.9039], ["O", 0.5667, 0.0548, 0.8759], ["O", 0.6649, 0.6893, 0.4489], ["Si", 0.6491, 0.1385, 0.9392], ["Hf", 0.2032, 0.4168, 0.2255], ["O", 0.1681, 0.0964, 0.5268], ["O", 0.0978, 0.1307, 0.2399], ["Hf", 0.7544, 0.0101, 0.1626], ["Si", 0.8101, 0.7339, 0.0882], ["Si", 0.0358, 0.7949, 0.5109], ["Si", 0.651, 0.5682, 0.4016], ["O", 0.1844, 0.5772, 0.2973], ["Si", 0.7766, 0.5657, 0.1883], ["O", 0.6921, 0.8521, 0.8375], ["O", 0.3568, 0.3087, 0.7539], ["Si", 0.0371, 0.1195, 0.5097], ["Si", 0.6074, 0.7934, 0.5197], ["Si", 0.2171, 0.9023, 0.8039], ["O", 0.5317, 0.3139, 0.6207], ["Si", 0.3696, 0.8254, 0.4385], ["O", 0.9066, 0.0407, 0.1901], ["O", 0.7859, 0.0499, 0.5166], ["O", 0.9052, 0.2416, 0.2706], ["O", 0.255, 0.9703, 0.6968], ["O", 0.7032, 0.4253, 0.9836], ["O", 0.6574, 0.1103, 0.0679], ["O", 0.5129, 0.8241, 0.9578], ["O", 0.6234, 0.9171, 0.4663], ["O", 0.8899, 0.7394, 0.9882], ["O", 0.7187, 0.6303, 0.0779], ["O", 0.8487, 0.33, 0.8573], ["O", 0.8631, 0.6699, 0.2037], ["O", 0.8804, 0.5331, 0.9219], ["Si", 0.7599, 0.8142, 0.734], ["O", 0.2716, 0.0187, 0.186], ["O", 0.5616, 0.6847, 0.8042], ["Si", 0.1112, 0.448, 0.6357], ["O", 0.3667, 0.665, 0.9622], ["O", 0.7044, 0.021, 0.3067], ["O", 0.0202, 0.7199, 0.6223], ["O", 0.8376, 0.9114, 0.6898], ["O", 0.0031, 0.2533, 0.5131], ["O", 0.1221, 0.9804, 0.8547], ["O", 0.8297, 0.1809, 0.7067], ["O", 0.1321, 0.8803, 0.5397], ["O", 0.6375, 0.0767, 0.6803], ["O", 0.6868, 0.554, 0.2841], ["O", 0.6744, 0.7784, 0.6352], ["O", 0.1407, 0.3422, 0.7209], ["Si", 0.9091, 0.6611, 0.8833], ["Si", 0.5642, 0.8168, 0.8408], ["O", 0.0678, 0.7298, 0.4033], ["O", 0.3136, 0.8817, 0.8971], ["O", 0.4356, 0.1149, 0.6932], ["O", 0.4796, 0.7692, 0.5059], ["Si", 0.9754, 0.1202, 0.2718], ["O", 0.7551, 0.8567, 0.1067], ["Si", 0.1904, 0.1319, 0.1513], ["Si", 0.5376, 0.0364, 0.7474], ["Si", 0.7874, 0.4457, 0.888], ["Hf", 0.7065, 0.201, 0.5946], ["O", 0.2059, 0.1878, 0.8603], ["O", 0.3932, 0.8679, 0.3152], ["O", 0.832, 0.4406, 0.1879], ["O", 0.9827, 0.0461, 0.6063], ["Si", 0.8826, 0.9646, 0.5795], ["O", 0.1818, 0.4331, 0.53], ["O", 0.1994, 0.8069, 0.2461], ["Si", 0.5779, 0.3889, 0.9581], ["Si", 0.2916, 0.3783, 0.484], ["O", 0.0303, 0.6637, 0.8418]]}, "run_times": ["r²SCAN and HSE06 on the channel's crystal in our DFT code (8 atoms): 15 s on 16 vCPUs (AMD EPYC).", "melt, quench and vibrations of the glass with PET-MAD, 6 runs (114 atoms): 2,569 to 2,647 s each on 4 vCPUs (AMD EPYC).", "r²SCAN relaxation of the glass in our DFT code, 6 runs (114 atoms): 123 to 323 s each on 16 vCPUs (AMD EPYC, Intel Xeon).", "levels of the glass in our DFT code, once with HSE06 and twice with dielectric-dependent PBE0, 6 runs (114 atoms): 223 to 369 s each on 16 vCPUs (AMD EPYC, Intel Xeon).", "melt and quench of the insulator on the channel with PET-MAD, 10 runs (232 atoms): 702 to 1,213 s each on 16 vCPUs (Intel Xeon).", "r²SCAN relaxation of the stack in our DFT code, 10 runs (232 atoms): 145 to 321 s each on 16 vCPUs (AMD EPYC, Intel Xeon)."]}